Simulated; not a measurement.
{"property": "core-level binding energies and their shifts (XPS)", "surface": "bare Al(111)", "species": "N (nitrogen atom), adsorbed whole. It is bonded to 3 Al of the surface, in a hollow with no atom of the next layer beneath it.", "structure_from": "r²SCAN+rVV10 in our DFT code relaxed it, after a search with a learned potential. It's the lowest structure found in which the adsorbate stays whole, and its reactions, which may lead lower, weren't searched for. In that functional it lies at -6.30 eV from the clean slab and the free adsorbate.", "series": ["Core levels after adsorption of single atoms on bare Al(111), changing the element", "Core levels after adsorption of NHx on bare Al(111), changing the number of H", "Core levels after adsorption of N on the close-packed faces of bare metals, changing the metal"], "slab": "The slab was cut from the bulk crystal, with 4 atomic layers. The lowest 2 are held at the bulk's places. Here its cell has 64 Al and N in all, on 1.10 nm², which makes 0.91 of the added species per nm².", "definition": "A binding energy is the energy that takes one electron out of that atom's core shell, with the other electrons relaxed and the nuclei held, as in the main line of an X-ray photoelectron spectrum (XPS). It counts from the Fermi level. For a shift from a gas, the clean face's work function is added. A shift is this line less the other, so that a positive one is a higher binding energy. Its initial-state part is the change in the depth of the shell's Kohn–Sham level without a hole, and its final-state part is the rest, which is negative where the hole is better screened. Satellites, multiplets and vibrations are left out.", "method": "Plane-wave PAW DFT in VASP 6.6.1, in r²SCAN, RPBE and PBEsol, all on that one structure, with a cutoff of 450 eV, real-space projectors, Gaussian smearing of 0.15 eV, a Γ-centred 3×3 mesh, and the Coulomb kernel cut off across the vacuum. The PAW files are Al_GW and N_GW. Each energy is the difference of two self-consistent total energies, with and without the hole (ΔSCF). The hole is spherical and has no spin, and the rest of the core is frozen. The runs have no spin. The electron goes to the Fermi level. Our own classical correction, for a charge and its mirror image with the calculated dipole, takes out the repulsion of the hole's periodic images. Charges are Bader's, from critic2, and count the hole's own. They're only a rough guide to a shift, since a hole makes its atom's basin swell, and the border between two atoms of one element moves easily. So a species' gain of Bader electrons overstates what the hole draws from the slab, most of all where its atom is bonded to the surface. A bond here is a distance within about 0.4 Å of the sum of two covalent radii.", "scale": "The calculation gives only differences, so each functional is made to match one measured line of each element, which no shift depends on: N 1s at 405.52 eV in NH3 gas (as given by Jana and Herbert, 2023); Al 2p3/2 at 72.7 eV from the Fermi level in aluminium (as given by Preobrajenski et al., 2021).", "known_errors": "Our lab check was on faces of metals, clean and with atoms or small molecules. r²SCAN missed 19 measured shifts of the substrate's own top atoms by 0.07 eV on average, or 20% of their mean size (RPBE by 0.06 eV and PBEsol by 0.06 eV), and by 0.1 at most, and had the right sign in 15 of the 15 of 0.2 eV or more. It missed 34 binding energies by 0.20 eV on average, or 0.05% (RPBE by 0.26 eV and PBEsol by 0.27 eV), and by 0.7 at most. In a change of those from one species or surface to another it missed by 0.29 eV, or 23% of the changes' mean size. That met our own marks. It had no case like this one, with such a species on this sort of substrate, so these values' errors may be larger. On the molecules by which we chose the PAW files, r²SCAN's shifts differed on average from those of all-electron PySCF, whose whole core relaxes, by 0.04 eV for N (1%; 8 molecules; 0.02 eV in the final-state part alone) and 0.15 eV for Al (6%; 6 molecules; 0.09 eV in the final-state part alone). In tests on Al, Cu or Ru, a line moved by 0.02 eV on average and 0.07 at most with the holes twice as far apart, at the same coverage (6 holes, in PBEsol); by 0.01 eV on average and 0.02 at most with a finer k-mesh (6 holes, in PBEsol); by 0.04 eV on average and 0.14 at most with a cutoff of 600 eV and exact projectors (6 holes, in r²SCAN). At the top of a tall species the holes' distance moved one by 0.11 eV. No thicker slab of a metal was tested. No shift of a surface species from a free molecule was checked against measurements, and such a one also has the error of the face's vacuum level. The lines are for this coverage, and include the field of the species in the other cells. In three PBEsol tests outside metals, a quarter of the coverage moved a line by 0.14 to 0.37 eV, or 14 to 27% of the species' change to the vacuum level. A line also depends on its structure: bonds 0.02 Å shorter moved one molecule's Hf 4f by 0.22 eV.", "substrate": {"about": "Its own lines are of a hole in a supercell of 64 atoms of the bulk crystal, at the slab's calculated lattice. The scales' crystals have lattices of their own, so even a pure metal's line can differ a little from the one that sets its scale.", "binding_energy_eV": {"Al 2p3/2": {"r²SCAN": 72.65, "RPBE": 72.64, "PBEsol": 72.64}}, "clean_face's_work_function_eV": {"r²SCAN": 4.07, "RPBE": 3.97, "PBEsol": 4.1}, "work_function_with_the_species_in_r²SCAN_eV": 4.19}, "lines": [{"line": "N 1s", "atom": "N1", "which_is": "N, bonded to 3 Al of the surface", "atoms_like_it_with_itself": 1, "bond_lengths_ang": {"surface Al": [1.83, 1.83, 1.83]}, "height_over_the_clean_face's_outermost_heavy_atom_ang": 0.9, "binding_energy_eV": {"r²SCAN": 395.52, "RPBE": 395.6, "PBEsol": 395.83}, "shifts": [{"from": "free NH3's N bonded to 3 H", "eV": {"r²SCAN": -5.93, "RPBE": -5.95, "PBEsol": -5.59}, "initial-state_part_in_r²SCAN_eV": -0.59, "final-state_part_in_r²SCAN_eV": -5.34}], "in_r²SCAN": {"bader_charge_without_and_with_the_hole_e": [-2.29, -1.78], "species'_gain_of_bader_electrons_with_the_hole": 0.49, "correction_for_the_hole's_images_already_included_eV": 0.0}}, {"line": "Al 2p3/2", "atom": "Al2", "which_is": "surface Al bonded to 9 Al, and to N of the species", "atoms_like_it_with_itself": 3, "bond_lengths_ang": {"Al": "2.79 to 2.94", "species N": [1.83]}, "height_over_the_clean_face's_outermost_heavy_atom_ang": 0.1, "binding_energy_eV": {"r²SCAN": 72.73, "RPBE": 72.74, "PBEsol": 72.75}, "shifts": [{"from": "the substrate's own line", "eV": {"r²SCAN": 0.08, "RPBE": 0.1, "PBEsol": 0.11}, "initial-state_part_in_r²SCAN_eV": -0.09, "final-state_part_in_r²SCAN_eV": 0.17}], "in_r²SCAN": {"bader_charge_without_and_with_the_hole_e": [0.93, -0.19], "correction_for_the_hole's_images_already_included_eV": 0.0}}], "agreement_of_the_functionals": {"shifts_whose_sign_they_agree_on": 1, "shifts_whose_sign_they_disagree_on": 0, "other_shifts_within_0.1_eV_of_zero_in_one_or_more": 1, "their_mean_span": "0.20 eV, or 7% of the shifts' mean size"}, "clean_face's_top_atoms'_binding_energies_in_r²SCAN_eV": ["Al bonded to 9 Al, 0.0 Å deep: 72.58", "Al bonded to 12 Al, 2.3 Å deep: 72.63"], "structure": {"about": "In Å, with z along the outward normal. The atoms with lines are numbered, and the rest of the species and the slab's nearest atoms follow.", "cell_ang": [[11.281, 0.0, 0.0], [-5.641, 9.77, 0.0], [0.0, 0.0, 18.0]], "atoms": ["N1 0.00 0.00 0.00", "Al2 -1.46 0.84 -0.73", "Al 1.46 0.84 -0.71", "Al 0.00 -1.68 -0.71", "Al -4.24 0.81 -0.82", "Al -2.82 3.26 -0.82", "Al -0.01 3.31 -0.93", "Al -2.87 -1.65 -0.93", "Al -2.83 1.63 -3.15", "Al -1.42 -0.80 -3.16", "Al -0.02 1.63 -3.16", "Al 2.87 -1.66 -0.88", "Al 1.41 -0.82 -3.15"]}, "run_times": ["the ground state of a slab in VASP, in PBEsol and then RPBE and then r²SCAN (65 atoms): 259 s on 16 vCPUs (AMD EPYC).", "a core hole of a slab in VASP, in PBEsol and then RPBE and then r²SCAN, 2 runs (65 atoms): 369 to 397 s each on 16 vCPUs (AMD EPYC)."]}